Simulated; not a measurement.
{"formula": "Ba2CaReO6", "space_group": "Fm-3m", "property": "Bader charges", "method": {"name": "r²SCAN, with Bader's analysis of the density", "program": "our DFT code", "known_error": "In our tests on over 100 crystals, our DFT code's and VASP's mean charges of an element differed by 0.01 e in the median, and by about 0.3 e at most, in perchlorates, where our DFT code's match a calculation with all the electrons."}, "notes": ["A Bader charge is not an oxidation state: in a salt it's usually smaller, and in an alloy it also counts how the atoms share the space.", "Our own script averages the atoms' charges, and gives any maximum of the density on a bond between two like atoms of a non-metal or metalloid to those atoms.", "Electrons between the atoms, as in an electride, count as an atom's unless the density has a maximum there.", "The values leave out spin–orbit coupling.", "The remaining notes are on the crystal's structure and ground state.", "Without a U, r²SCAN can turn an insulating oxide or halide with moments into a metal.", "The magnetic orders were compared without spin–orbit coupling, which is strong on Re, and can change which is lowest.", "r²SCAN can give a metal moments that are too large, or that the real one lacks, and can choose the wrong order."], "caution": "The crystal's structure or ground state is in some doubt; see the notes after the results.", "structure": {"cell": {"a": 8.373}, "sites": [["Ba", "8c", 0.25, 0.25, 0.25], ["Ca", "4a", 0, 0, 0], ["Re", "4b", 0.5, 0.5, 0.5], ["O", "24e", 0.2712, 0, 0]], "relaxed_in": "r²SCAN", "starting_structure": "a measured one from the Crystallography Open Database"}, "values": {"mean_charges_e": {"Ba": 1.6, "Ca": 1.56, "Re": 2.85, "O": -1.27}, "mean_basin_volumes_Å3": {"Ba": 22.9, "Ca": 10.7, "Re": 9.1, "O": 13.5}}, "ground_state": {"method": "r²SCAN", "program": "our DFT code", "energy_above_hull_meV_per_atom": 0, "magnetic_order": "ferromagnetic"}, "notes_on_the_results": {"notes": ["The remaining notes are on the crystal's structure and ground state.", "The Re ions lie on a symmetry axis and, by a rough count from the net moment, may have their d level partly filled. Uniform strains that split it led to no clearly lower state, but no run started from a Jahn–Teller distortion that alternates from ion to ion. So r²SCAN could have missed a gap that needs such a distortion, or an order of the orbitals or charges."]}, "run_times": {"this_property": ["Our DFT code, r²SCAN single point with Bader charges (10 atoms, 1,024 k-points, spin-polarised): 38 s on 4 vCPUs (AMD EPYC)."]}}